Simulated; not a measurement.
{"formula": "K2CaCeTe4", "space_group": "P2/m", "property": "electric field gradients and quadrupole couplings", "method": {"name": "r²SCAN+rVV10", "program": "dft", "known_error": "In our tests on 74 crystals, 83 quadrupole couplings of various elements lay typically 10% from the measured ones, and within 25% four times in five, though small ones can be far off."}, "notes": ["The gradients are for atoms at rest. Vzz is the tensor's principal value of largest size. A coupling is the size of eQVzz/h, for the isotope's tabulated quadrupole moment Q (Stone, IAEA, INDC(NDS)-0833, 2021). A site's number counts its element's sites in the structure's order.", "Spin–orbit coupling is left out, which can move the gradients at and beside Ce and Te. In our tests it moved some heavy elements' by next to nothing, and Bi's in Bi₂Se₃ by over half.", "The remaining notes are on the crystal's structure and ground state.", "r²SCAN leaves the 4f electron of trivalent Ce at the Fermi level, which can make an insulator a metal. A partly filled 4f shell has several states in r²SCAN, and a calculation can end in one that is up to 0.1 eV per atom above the lowest.", "Without spin–orbit coupling, a narrow gap in r²SCAN+rVV10 of a compound of Sb, Te, Hg or Tl can be too wide as well as too narrow.", "With spin–orbit coupling a gap in r²SCAN+rVV10 is usually too narrow, so it needn't be nearer the real one than the gap without."], "caution": "The crystal's structure or ground state is in some doubt; see the notes after the results.", "values": {"sites": {"K1": {"Vzz_1e21_V_per_m2": -0.76, "asymmetry": 0.37, "Vzz_axis": "at 52° to its shortest bond (to Te)", "isotope": "39K", "quadrupole_coupling_size_MHz": 1.11, "highest_NQR_line_MHz": 0.565}, "K2": {"Vzz_1e21_V_per_m2": -0.9, "asymmetry": 0.46, "Vzz_axis": "at 49° to its shortest bond (to Te)", "isotope": "39K", "quadrupole_coupling_size_MHz": 1.31, "highest_NQR_line_MHz": 0.676}, "Ca": {"Vzz_1e21_V_per_m2": 0.44, "asymmetry": 0.07, "isotope": "43Ca", "quadrupole_coupling_size_MHz": 0.438, "highest_NQR_line_MHz": 0.094}, "Ce": {"Vzz_1e21_V_per_m2": null}, "Te1": {"Vzz_1e21_V_per_m2": 3.33, "asymmetry": 0.42}, "Te2": {"Vzz_1e21_V_per_m2": -5.01, "asymmetry": 0.04}}}, "structure": {"cell": {"a": 7.84, "b": 4.589, "c": 8.47, "beta": 108.08}, "sites": [["K", "1a", 0, 0, 0], ["K", "1e", 0.5, 0.5, 0], ["Ca", "1f", 0, 0.5, 0.5], ["Ce", "1g", 0.5, 0, 0.5], ["Te", "2m", 0.2482, 0, 0.7129], ["Te", "2n", 0.2701, 0.5, 0.2875]], "relaxed_in": "r²SCAN+rVV10", "starting_structure": "a calculated one from the Alexandria database"}, "ground_state": {"method": "r²SCAN+rVV10", "program": "dft", "energy_above_hull_meV_per_atom": 34, "magnetic_order": "none"}, "notes_on_the_results": {"notes": ["In 10²¹ V/m², Vzz comes out as −6.04 (asymmetry 0.74) at Ce. That isn't given as a value, since the f shell may be partly filled, and this calculation can't be relied on for which of its orbitals are filled.", "The remaining notes are on the crystal's structure and ground state.", "Its Ce comes out tetravalent, with no moment, which is doubtful in a compound without N, O, F or Cl: in our tests Ce was trivalent in all 30 such compounds that had a gap and a measured structure, though most of their formulas ask for that. So the real crystal, if it exists, may have moments on Ce, and then a narrower gap or none, whatever the method's usual error."]}, "run_times": {"this_property": ["r²SCAN+rVV10 single point with electric field gradients (8 atoms, 140 k-points): 72 s on 4 vCPUs (Intel Xeon)."]}}